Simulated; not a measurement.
{"formula": "Ni2SnGe", "space_group": "P-6m2", "property": "band gap", "method": {"name": "HSE06, without phonons or spin–orbit coupling", "program": "dft", "known_error": "In our tests HSE06 closed several narrow gaps, of up to 0.3 eV, and an optical one of 0.75 eV. A zero can also be false where the real crystal has a lower symmetry."}, "values": {"band_gap_eV": 0.0, "band_gap_with_spin_orbit_eV": null}, "structure": {"cell": {"a": 3.777, "c": 4.99}, "sites": [["Ni", "2g", 0, 0, 0.263], ["Sn", "1c", "1/3", "2/3", 0], ["Ge", "1f", "2/3", "1/3", 0.5]], "relaxed_in": "r²SCAN", "starting_structure": "a calculated one from the Alexandria database"}, "ground_state": {"method": "r²SCAN", "program": "dft", "energy_above_hull_meV_per_atom": 49, "band_gap_eV": 0.0, "band_gap_with_spin_orbit_eV": 0.0, "magnetic_order": "none"}, "notes_on_the_results": {"notes": ["HSE06 with spin–orbit coupling wasn't run, since so plain a metal would have no gap with it either.", "The remaining notes are on the crystal's structure and ground state.", "Another structure of this formula, one from Alexandria in space group P2_1/c, lies 19 meV per atom below the crystal."]}, "run_times": {"this_property": ["HSE06 single point with band energies (4 atoms, 294 k-points, bands at 7 k-points): 20 s on 16 vCPUs (AMD EPYC)."]}}